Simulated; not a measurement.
{"formula": "Hf2TiNi3", "space_group": "Pmmn", "property": "optical response and colour of a metal", "method": {"name": "r²SCAN", "program": "dft", "known_error": "In our tests on 21 metals, its reflectance near 633 nm missed the measured one by 4 percentage points in the median, but by 19 to 28 in copper, TiN and AuAl₂, and in an earlier test by 38 in VN."}, "notes": ["The spectrum is that of independent particles, without local fields or spin–orbit coupling. The free electrons' damping isn't calculated, but taken as 0.1 eV. The transitions between bands are smeared by 0.1 eV, and their lifetimes, which would smooth peaks and dips, are left out.", "A reflectance is a flat surface's at normal incidence, and the colour is that of its mirror reflection in daylight. They and ε are means over polarisations. The film is free-standing and has that mean ε, and the sunlight is AM1.5G. The sphere is far smaller than the wavelength, and a value for a range is a mean over photon energy. The dip is the lowest clear local minimum from 390 to 750 nm, and its place is only rough.", "The lowest plasmon is taken as the first energy at which ε₁ rises through zero with an ε₂ under 2, or under 5 if that zero is sharp. The strongest peak of energy loss can lie far higher. Over 8 eV ε₁ often grazes zero, so the plasmon can be many eV wide, and another zero could have counted. Its energy hasn't been tested against measurement."], "structure": {"origin_choice": 2, "cell": {"a": 3.988, "b": 13.876, "c": 3.286}, "sites": [["Hf", "4e", 0.25, 0.5764, 0.2309], ["Ti", "2a", 0.25, 0.25, 0.781], ["Ni", "2b", 0.25, 0.75, 0.7198], ["Ni", "4e", 0.25, 0.118, 0.2732]], "relaxed_in": "r²SCAN", "starting_structure": "a calculated one from the Alexandria database"}, "values": {"unscreened_plasma_energy_of_free_electrons_eV": 3.57, "least_unscreened_plasma_energy_over_polarisations_eV": 2.15, "polarisation_of_plasmon_and_onset": "along c", "lowest_plasmon_eV": 16.02, "interband_onset_eV": null, "reflectance_percent": {"450 nm": 48, "550 nm": 51, "633 nm": 52, "650 nm": 52}, "permittivity_at_633_nm": {"ε1": 1.8, "ε2": 20}, "dip_in_reflectance": {"wavelength_nm": 460, "reflectance_percent": 48}, "interband_ε2": {"0.5 eV": 65, "0.75 eV": 49, "1 eV": 37, "1.25 eV": 29, "1.5 eV": 26, "2 eV": 19, "3 eV": 18, "5 eV": 9.0}, "colour_CIELAB": {"L*": 76, "a*": 1, "b*": 3, "C*": 3}, "sunlight_absorbed_by_an_opaque_piece_percent": 43, "daylight_through_a_10_nm_film_percent": 24, "width_of_hyperbolic_range_eV": 0.0, "absorption_of_a_small_sphere_in_water_um2_per_um3": {"400 to 700 nm": 13, "700 to 1350 nm": 5.2}, "mean_interband_ε2_from_800_to_2500_nm": 40}, "ground_state": {"method": "r²SCAN", "program": "dft", "energy_above_hull_meV_per_atom": 15, "magnetic_order": "none"}, "notes_on_the_results": {"notes": ["The free electrons' plasma energy is 3.57 eV (2.9 along a, 2.2 along b and 5.0 along c). The plasmon is given for light polarised along c, where the crystal conducts best. That polarisation's ε₁ first rises through zero at 1.69 eV, but with an ε₂ of 19 that is too damped to count as a plasmon. The lowest zero that is sharp, or has little loss, is the plasmon at 16.02 eV.", "For light polarised along c, the ε₂ of the transitions between bands is already over 1 at 0.3 eV, the lowest energy that is looked at, so no onset is given. A clear window, in which it stays under 1 just above the plasmon, is looked for only where the plasmon lies under 5 eV.", "At 633 nm, depending on the polarisation, it reflects 54% along a, 50% along b and 51% along c, a contrast of 4 points.", "The absorption of a small sphere of it in water has no strong, clear peak between 0.5 and 5 eV, but rises to 60 μm² per μm³ by 5 eV. The sphere's plasmon needs ε₁ near −3.5 and a small ε₂.", "From 0.3 eV, the lowest energy that is looked at, to 1.73 eV, ε₁ is negative for one polarisation and positive for another, and that is the widest of several such stretches. But to count as hyperbolic it has to be larger in size than ε₂ in both, and no such range is 0.05 eV wide. Within that stretch it comes nearest at 0.30 eV, where ε is −16 + 76i along a, 42 + 94i along b and −194 + 140i along c."]}, "run_times": {"this_property": ["r²SCAN single point with independent-particle optics (12 atoms, 320 k-points, 160-point k-mesh for the optics, 238 bands, k·p interpolation between the k-points): 6.5 min on 4 vCPUs (AMD EPYC)."]}}